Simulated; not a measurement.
{"formula": "LaCeAl2O6", "space_group": "R32", "property": "Bader charges", "method": {"name": "r²SCAN+U (U = 1 eV on Ce), with Bader's analysis of the density", "program": "our DFT code", "known_error": "In our tests on over 100 crystals, our DFT code's and VASP's mean charges of an element differed by 0.01 e in the median, and by about 0.3 e at most, in perchlorates, where our DFT code's match a calculation with all the electrons."}, "notes": ["A Bader charge is not an oxidation state: in a salt it's usually smaller, and in an alloy it also counts how the atoms share the space.", "Our own script averages the atoms' charges, and gives any maximum of the density on a bond between two like atoms of a non-metal or metalloid to those atoms.", "The remaining notes are on the crystal's structure and ground state.", "In our tests on UO₂, CeO₂ and CeF₃, the gap in r²SCAN+U was about 1 to 3 eV too narrow (against the measured gaps in Chen and Kaltsoyannis, J. Phys. Chem. C 126, 11426, 2022; Lukens et al., Chemical Science, 2023; and Itoh et al., Journal of Luminescence, 2009).", "r²SCAN+U can choose the wrong magnetic order, or give one to a crystal that really has none."], "caution": "The crystal's structure or ground state is in some doubt; see the notes after the results.", "structure": {"cell": {"a": 5.356, "c": 13.082}, "sites": [["La", "3a", 0, 0, 0], ["Ce", "3b", 0, 0, 0.5], ["Al", "6c", 0, 0, 0.2501], ["O", "9d", 0.5319, 0, 0], ["O", "9e", 0.4647, 0, 0.5]], "relaxed_in": "r²SCAN+U (U = 1 eV on Ce)", "starting_structure": "a calculated one from the Materials Project"}, "values": {"mean_charges_e": {"La": 2.15, "Ce": 2.14, "Al": 2.59, "O": -1.58}, "mean_basin_volumes_Å3": {"La": 16.4, "Ce": 16.1, "Al": 3.1, "O": 11.6}}, "ground_state": {"method": "r²SCAN+U", "program": "our DFT code", "energy_above_hull_meV_per_atom": 0, "magnetic_order": "ferromagnetic", "kind_of_order_is_decided_in_this_method": false}, "notes_on_the_results": {"notes": ["The remaining notes are on the crystal's structure and ground state.", "The magnetic order is undecided, since the lowest states are too close to rank with confidence.", "An order of the f orbitals shifts atoms by up to 0.04 Å, which is averaged out in the structure that is given."]}, "run_times": {"this_property": ["Our DFT code, r²SCAN+U single point with Bader charges (10 atoms, 384 k-points, spin-polarised): 31 s on 16 vCPUs (AMD EPYC)."]}}